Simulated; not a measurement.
{"formula": "Ba3Hf2ZrO9", "space_group": "P-3m1", "property": "lattice thermal conductivity", "of": {"temperature_K": 300}, "method": {"name": "the phonons' Boltzmann equation with three-phonon, four-phonon and isotope scattering, and wave-like tunnelling between branches, on forces from r²SCAN", "program": "The DFT code, phono3py 4.13 and FourPhonon 1.3, with our own scripts for the force constants", "known_error": "In our test of r²SCAN near 300 K on 44 crystals that are bonded in three dimensions, it lay typically 13% above single crystals' measured values and 50% above polycrystals', and one in ten was off by a factor of 2."}, "notes": ["Hf and Zr are ordered here on sites with like surroundings, over which a real sample may mix them at random. The conductivity is the ordered model's. Scattering by disorder is left out, so the disordered alloy's may be several times lower, above all where it mixes unlike masses.", "The conductivity is a mean over directions, for the perfect lattice as it is at 0 K, whether or not that survives to this temperature.", "The force constants were fitted to the forces in 84 randomly displaced supercells, with Born charges found by perturbation theory with r²SCAN.", "The strongest bonds set the cubic forces' share, which says little of a loosely held atom.", "The carriers' medians are weighted by the heat that each mode carries, and that of the free path needn't be the product of the other two. These medians follow whichever modes still carry the heat, so more scattering can raise them.", "Branches are counted from the lowest at each wavevector.", "The phonons' mesh has 567 wavevectors, and a listed mode's share of the heat is that of all its equivalent wavevectors together. The modes nearest Γ also stand for the longer waves that the mesh misses, so their shares, and those of the lowest frequencies, depend on the mesh. The four-phonon rates are sampled at random, so the lifetime and share of a mode that is scattered mostly that way can be far off.", "Tunnelling between branches is in the conductivity, and is left out of the shares of the heat and of the medians.", "An element's sites are numbered in the order in which the structure lists them.", "Wavevectors q are in the reciprocal axes of the conventional cell.", "The values leave out spin–orbit coupling.", "The remaining notes are on the crystal's structure and ground state.", "The gap in r²SCAN is typically 20 to 30% too narrow, by our tests."], "structure": {"cell": {"a": 5.92, "c": 7.251}, "sites": [["Ba", "1a", 0, 0, 0], ["Ba", "2d", "1/3", "2/3", 0.3336], ["Hf", "2d", "1/3", "2/3", 0.8344], ["Zr", "1b", 0, 0, 0.5], ["O", "3e", 0.5, 0, 0], ["O", "6i", 0.1674, 0.8326, 0.6676]], "relaxed_in": "r²SCAN", "starting_structure": "a calculated one from the Alexandria database"}, "values": {"conductivity_W_per_m_K": 5.9, "conductivity_by_axis_W_per_m_K": {"a": 6.0, "b": 6.0, "c": 5.7}, "isotopically_pure_conductivity_W_per_m_K": 5.9, "conductivity_in_100_nm_grains_W_per_m_K": 4.6, "conductivity_by_axis_within_one_100_nm_grain_W_per_m_K": {"a": 4.7, "b": 4.7, "c": 4.5}, "frequency_below_which_heat_is_carried_in_100_nm_grains_cm-1": {"50%": 120, "90%": 303}, "percent_of_heat_by_the_lowest_three_branches_in_100_nm_grains": 33, "lattice_thermal_diffusivity_mm2_per_s": 2.5, "isochoric_heat_capacity_MJ_per_m3_K": 2.36, "heat_carriers": {"median_free_path_nm": 8.2, "median_speed_km_per_s": 3.1, "median_lifetime_ps": 4.5, "percent_of_heat_capacity_that_carries_half_the_heat": 4.0}, "frequency_below_which_heat_is_carried_cm-1": {"50%": 92, "90%": 291}, "percent_of_heat_by_frequency_cm-1": {"0 to 50": 28, "50 to 100": 25, "100 to 150": 21, "150 to 200": 5, "200 to 250": 6, "250 to 300": 7, "300 to 350": 5, "over 350": 3}, "percent_of_heat_by_branch": {"1": 13, "2": 12, "3": 22, "4": 1, "5": 1, "6": 1, "7 to 45": 50}, "modes_that_carry_the_most_heat": [{"branch": 3, "at": "q = (1/9, 0, 0)", "equivalent_wavevectors": 6, "frequency_cm-1": 45, "speed_km_per_s": 6.0, "lifetime_ps": 31, "percent_of_heat": 7.7}, {"branch": 3, "at": "q = (0, 0, 1/7)", "equivalent_wavevectors": 2, "frequency_cm-1": 40, "speed_km_per_s": 6.0, "lifetime_ps": 42, "percent_of_heat": 3.5}, {"branch": 3, "at": "q = (1/9, 0, 1/7)", "equivalent_wavevectors": 6, "frequency_cm-1": 59, "speed_km_per_s": 5.6, "lifetime_ps": 17, "percent_of_heat": 3.1}, {"branch": 3, "at": "q = (0, 1/9, 1/7)", "equivalent_wavevectors": 6, "frequency_cm-1": 61, "speed_km_per_s": 5.5, "lifetime_ps": 17, "percent_of_heat": 3.1}, {"branch": 1, "at": "q = (1/9, 0, 0)", "equivalent_wavevectors": 6, "frequency_cm-1": 26, "speed_km_per_s": 3.4, "lifetime_ps": 33, "percent_of_heat": 2.7}, {"branch": 2, "at": "q = (1/9, 0, 0)", "equivalent_wavevectors": 6, "frequency_cm-1": 27, "speed_km_per_s": 3.4, "lifetime_ps": 30, "percent_of_heat": 2.5}, {"branch": 3, "at": "q = (1/9, 1/9, 0)", "equivalent_wavevectors": 6, "frequency_cm-1": 74, "speed_km_per_s": 5.0, "lifetime_ps": 12, "percent_of_heat": 1.7}, {"branch": 1, "at": "q = (0, 1/9, 1/7)", "equivalent_wavevectors": 6, "frequency_cm-1": 33, "speed_km_per_s": 3.1, "lifetime_ps": 26, "percent_of_heat": 1.5}], "heat_capacity_weighted_anharmonic_linewidth_percent_of_frequency": 2.5, "cubic_forces_at_classical_thermal_displacements_percent_of_harmonic": 14, "four_phonon_percent_of_heat_carrying_phonons_scattering": 16, "tunnelling_percent_of_conductivity": 12}, "ground_state": {"method": "r²SCAN", "program": "dft", "energy_above_hull_meV_per_atom": 0, "magnetic_order": "none"}, "notes_on_the_results": {"notes": ["The conductivity would be 20% higher without four-phonon scattering, and 1% lower in the relaxation-time approximation.", "Our own correction for the longest sound waves, which phono3py's mesh samples poorly, gives 10% of the conductivity.", "The grains' walls are taken to scatter every phonon. The conductivity in grains includes 0.71 W/(m K) of tunnelling, which was calculated again with the walls' scattering added to the modes' widths. The values by axis within one grain include tunnelling.", "Tunnelling isn't calculated again for the mean values without four-phonon scattering and with one isotope of each element, but is held at 0.71 W/(m K).", "By the fitted force constants, the lowest optical mode at Γ is 88 cm⁻¹, moving the atoms mostly along c, with 89% of its kinetic energy on Ba (89% on Ba2) and 11% on Hf; and the lowest mode of the waves that double the cell, at A, is 46 cm⁻¹, moving the atoms mostly perpendicular to c, with 100% of its kinetic energy on O (68% on O2 and 32% on O1). A mode can be low because its atoms are heavy, so these shares needn't show which atom is held most loosely.", "A separate calculation of its harmonic spectrum, by frozen waves, found no imaginary mode at its own wavevectors."]}, "run_times": {"this_property": ["Drawing of randomly displaced supercells: 2 s on 4 vCPUs (AMD EPYC).", "r²SCAN single point, 50 runs: from 7 s to 22 s (both of those: 75 atoms, 4 k-points) on 16 vCPUs (AMD EPYC), summing to 11 min.", "r²SCAN single point, 38 runs: from 16 s (45 atoms, 4 k-points) to 28 s (45 atoms, 2×2×2 k-mesh) on 4 vCPUs (AMD EPYC), summing to 14 min.", "r²SCAN DFPT permittivity and Born charges with their ground state (15 atoms, 4×4×4 k-mesh, further k-points of its own for the field's response): 19 s on 16 vCPUs (AMD EPYC).", "phono3py and FourPhonon, phonon Boltzmann transport with three-phonon scattering and randomly sampled four-phonon processes, after a fit of force constants to given forces (15 atoms, 567 three-phonon q-points): 5.6 min on 16 vCPUs (AMD EPYC).", "Together these used 5.5 vCPU-hours."]}}